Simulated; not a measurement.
{"formula": "SrSb2", "space_group": "Pnma", "property": "orbital make-up of the electronic states", "method": {"name": "r²SCAN+rVV10, with Löwdin's projections of the states", "program": "our DFT code", "known_error": "In our tests on 61 crystals, our DFT code and VASP agreed within 0.05 eV on a centre and 1 point on a share nine times in ten, but another choice of orbitals often changes a share by 10 to 60% of itself, and typically moves a centre by 0.1 eV, or by 0.3 for an early metal's d and 0.7 for a metal's p."}, "notes": ["Our DFT code projects the states on free atoms' orbitals, made orthogonal by Löwdin's method, and our own script averages over energy, so counts and shares are approximate.", "A shell's centre is the mean energy of the middle 80% of its filled states, over all its element's atoms, and its marks are the means around their 10% and 90% points. Its count includes its share of the bonds, so a formally empty shell has one too.", "Energies are from the Fermi level, and states are counted down to −17 eV. A shell may have gaps between its marks, so its centre is a mean and needn't be a level. Weight in a distant band can pull a mark far out, and the centre too.", "Densities of states are of both spins, and are converged to about 5%, except beside narrow peaks and in dips. Those at the Fermi level are averaged over about 0.1 eV, so beside a steep edge they take in its tail.", "The rest of the states lies in shells that aren't named, such as most elements' outer s, or in no orbital, as between the atoms. Most metals' empty p shells aren't projected on, so their neighbours' counts and shares take in part of that weight.", "The empty d shell of Sr is projected on for the shares, and not for the counts.", "The d shell of Sr is wide enough to take in part of the neighbours' states, so its weight at the Fermi level can be too high.", "These states are calculated without spin–orbit coupling, which would split Sb 5p."], "structure": {"cell": {"a": 7.688, "b": 4.262, "c": 11.706}, "sites": [["Sr", "4c", 0.1815, 0.25, 0.1196], ["Sb", "4c", 0.1291, 0.25, 0.4167], ["Sb", "4c", 0.1584, 0.25, 0.8224]], "relaxed_in": "r²SCAN+rVV10", "starting_structure": "a calculated one from the Alexandria database"}, "values": {"filled_shells": {"Sb 5s": {"electrons_per_atom": 1.8, "centre_eV": -9.49, "lower_mark_eV": -11.5, "upper_mark_eV": -5.5}, "Sb 5p": {"electrons_per_atom": 3.8, "centre_eV": -2.82, "lower_mark_eV": -6.0, "upper_mark_eV": -1.1}}, "states_at_the_fermi_level_per_eV_per_atom": 0.13, "mean_states_per_eV_per_atom_in_ranges_from_the_fermi_level": {"−1.5 to 0 eV": 0.34, "−0.3 to 0 eV": 0.13, "0 to 0.3 eV": 0.2, "0 to 1.5 eV": 0.47}, "shares_at_the_fermi_level_percent": {"Sb 5p": 62, "Sr 4d": 29, "Sb 5s": 6, "the rest": 4}, "states_at_the_fermi_level_per_eV_per_atom_of_its_element": {"Sr 4d": 0.11, "Sb 5s": 0.011, "Sb 5p": 0.12}}, "ground_state": {"method": "r²SCAN+rVV10", "program": "our DFT code", "energy_above_hull_meV_per_atom": 0, "magnetic_order": "none"}, "notes_on_the_results": {"notes": ["Within 1.5 eV of the Fermi level the density of states, per eV and atom and averaged over about 0.1 eV, is highest (0.76) at +0.90 eV. It stays above half of that from +0.33 to +1.18 eV. Within 1.5 eV of the Fermi level it is lowest (0.12) at −0.05 eV."]}, "run_times": {"this_property": ["Our DFT code, r²SCAN+rVV10 single point with density of states, 2 runs (12 atoms, 120 k-points, 864-point k-mesh for the density of states): 69 to 85 s each on 16 vCPUs (Intel Xeon).", "Of these, the runs added for the analysis of the shells (methods run: r²SCAN+rVV10) used 23 vCPU-minutes.", "Of these, the runs added for the analysis of the Fermi level (methods run: r²SCAN+rVV10) used 18 vCPU-minutes.", "A calculation may also rest on runs that weren't added for it."]}}